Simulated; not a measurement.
{"property": "core-level binding energies and their shifts (XPS)", "surface": "bare monoclinic HfO₂(-111)", "species": "H2S (hydrogen sulfide), after a reaction on the surface. It is split into SH (bonded to the surface's Hf) and H (bonded to the surface's O). Within the adsorbate 1 S–H bond opened.", "series": ["Core levels of the products of the adsorption of the hydrides of Si, P, S and Cl on bare monoclinic HfO₂(-111), changing the element", "Core levels of the products of the adsorption of the hydrides of group 16 on bare monoclinic HfO₂(-111), changing the element", "Core levels of the products of the adsorption of H2S and the thiols, RSH, on bare monoclinic HfO₂(-111), changing the group R", "Core levels of the products of the adsorption of H2S on bare oxides, changing the oxide", "Core levels of the products of the adsorption of H2S on bare HfO₂, changing its form and face", "Core levels of the products of the adsorption of H2S on monoclinic HfO₂(-111), changing how the surface is ended"], "slab": "The slab was cut from the bulk crystal, with 3 trilayers, of which the lowest is held. Its back is bare and relaxed. Here its cell has 72 O, 36 Hf, S and 2 H in all, on 1.31 nm², which makes 0.76 of the added species per nm².", "definition": "A binding energy is the energy that takes one electron out of that atom's core shell, with the other electrons relaxed and the nuclei held, as in the main line of an X-ray photoelectron spectrum (XPS). It counts from the clean face's vacuum level, with the substrate's own lines held where they are on the clean face, as spectra are aligned in practice. A measured spectrum counts from the sample's Fermi level, and so lies several eV lower, so it's the distances between the lines here, the substrate's included, that compare with one. A shift is this line less the other, so that a positive one is a higher binding energy. Its initial-state part is the change in the depth of the shell's Kohn–Sham level without a hole, and its final-state part is the rest, which is negative where the hole is better screened. Satellites, multiplets and vibrations are left out.", "method": "Plane-wave PAW DFT in VASP 6.6.1, in r²SCAN, HSE06 and PBEsol, all on that one structure, with a cutoff of 450 eV, real-space projectors, Gaussian smearing of 0.05 eV, the Γ point, and the Coulomb kernel cut off across the vacuum. The PAW files are O, Hf_sv_GW, S_GW and H. Each energy is the difference of two self-consistent total energies, with and without the hole (ΔSCF). The hole is spherical and has no spin, and the rest of the core is frozen. The runs have no spin. The electron leaves the slab. Our own classical correction turns the thin slab, with a hole in every cell, into a thick solid with one hole. It treats the hole as a charge in a layered dielectric (after Komsa and Pasquarello, Phys. Rev. Lett. 110, 095505, 2013), whose permittivity is the slab's own answer to a field in r²SCAN. With a hole the bands' fillings are held, with few or no empty bands, so VASP's warnings of too few bands and of their order are expected. The energy is minimised until a step gains under 3 meV, or for at most 16 steps (twice, if those still gain over 30), in PBEsol from the ground state's orbitals, and then in each other functional from the last one's. That aims at the state which grows out of the ground state, though where the hole pulls an empty level down, electrons can drift into it. Charges are Bader's, from critic2, and count the hole's own. They're only a rough guide to a shift, since a hole makes its atom's basin swell, and the border between two atoms of one element moves easily. So a species' gain of Bader electrons overstates what the hole draws from the slab, most of all where its atom is bonded to the surface. A bond here is a distance within about 0.4 Å of the sum of two covalent radii.", "scale": "The calculation gives only differences, so each functional is made to match one measured line of each element, which no shift depends on: S 2p3/2 at 170.2 eV in H2S gas (as given by Jolly, 1980); Hf 4f7/2 at 14.2 eV from the Fermi level in hafnium (as given by the X-Ray Data Booklet), with HSE06 made to match r²SCAN on HfCl4 gas instead; O 1s at 539.9 eV in H2O gas (as given by Ozaki et al., 2016). ", "known_errors": "Our lab check was on OH, water and small molecules on oxides, half of them on TiO₂. r²SCAN missed 14 measured shifts between two lines of one element in one sample by 0.30 eV on average, or 11% of their mean size (HSE06 by 0.31 eV and PBEsol by 0.29 eV), and by 1.1 at most, and had the right sign in 14 of the 14 of 0.2 eV or more. It missed 4 distances between lines of unlike elements by 0.34 eV on average, or 0.16% (HSE06 by 0.26 eV and PBEsol by 0.53 eV), and by 0.5 at most. That met our own marks. It had no case like this one, with such a species on this sort of substrate, so these values' errors may be larger. A transition metal's own line in a compound is less sure: r²SCAN missed 6 measured shifts of Ti, Cr, Fe and Co between gases by 0.45 eV on average, or 18% (HSE06 by 0.30 eV). The scale of Hf is set in a metallic crystal, and carries over to other materials less well. On such scales r²SCAN's binding energies of gases were off from measurements by -0.1 to +0.1 eV for Sn, -1.2 to -0.3 eV for Ti, -1.1 to -0.3 eV for Cr, +0.3 to +0.4 eV for Fe and +0.2 to +0.9 eV for Co (at most 0.3%), and no other element was tested. A distance between such a line and another element's has that error too, and shifts between like compounds should be surer. On the molecules by which we chose the PAW files, r²SCAN's shifts differed on average from those of all-electron PySCF, whose whole core relaxes, by 0.29 eV for S (6%; 6 molecules; 0.05 eV in the final-state part alone), 0.04 eV for Hf (2%; 3 molecules; 0.25 eV in the final-state part alone) and 0.03 eV for O (2%; 8 molecules; 0.05 eV in the final-state part alone). In tests on a few insulators and semiconductors, a line moved by 0.03 eV on average and 0.16 at most with the holes twice as far apart, at the same coverage (21 holes, in PBEsol); by 0.03 eV on average and 0.10 at most with a thicker slab (9 holes, in PBEsol); by 0.01 eV on average and 0.08 at most with a finer k-mesh (15 holes, in PBEsol); by 0.03 eV on average and 0.13 at most with a cutoff of 600 eV and exact projectors (9 holes, in r²SCAN). Between our thin slabs of one compound, the distance of the substrate's own lines from each other varies by up to about 0.4 eV (0.7 in SrTiO₃). No shift of a surface species from a free molecule was checked against measurements, and such a one also has the error of the face's vacuum level. The lines are for this coverage, and include the field of the species in the other cells. In three PBEsol tests outside metals, a quarter of the coverage moved a line by 0.14 to 0.37 eV, or 14 to 27% of the species' change to the vacuum level. A line also depends on its structure: bonds 0.02 Å shorter moved one molecule's Hf 4f by 0.22 eV.", "substrate": {"about": "Its own lines are of a hole on one atom near the clean slab's middle, which is only 4 Å under its outermost atoms, moved by their initial-state shifts to the mean of that element's atoms there.", "binding_energy_eV": {"Hf 4f7/2": {"r²SCAN": 21.57, "HSE06": 21.54, "PBEsol": 21.24}, "O 1s": {"r²SCAN": 535.48, "HSE06": 535.48, "PBEsol": 535.65}}, "standard_deviation_of_those_atoms'_levels_in_r²SCAN_eV": {"Hf": 0.1, "O": 0.33}, "electronic_permittivity_in_the_slab's_middle_in_r²SCAN": 4.5, "change_of_the_vacuum_level_from_the_clean_face's_in_r²SCAN_eV": 0.0}, "lines": [{"line": "S 2p3/2", "atom": "S1", "which_is": "S in SH, bonded to H, and to Hf of the surface", "atoms_like_it_with_itself": 1, "bond_lengths_ang": {"H": [1.34], "surface Hf": [2.57]}, "height_over_the_clean_face's_outermost_heavy_atom_ang": 1.1, "binding_energy_eV": {"r²SCAN": 166.77, "HSE06": 166.78, "PBEsol": 166.85}, "shifts": [{"from": "free H2S's S bonded to 2 H", "eV": {"r²SCAN": -3.43, "HSE06": -3.42, "PBEsol": -3.35}, "initial-state_part_in_r²SCAN_eV": -0.94, "final-state_part_in_r²SCAN_eV": -2.49}], "in_r²SCAN": {"bader_charge_without_and_with_the_hole_e": [-0.6, -0.34], "species'_gain_of_bader_electrons_with_the_hole": 0.3, "correction_for_the_hole's_images_already_included_eV": 2.45}}, {"line": "Hf 4f7/2", "atom": "Hf2", "which_is": "surface Hf bonded to 6 O, and to S of the species", "atoms_like_it_with_itself": 1, "bond_lengths_ang": {"O": [2.06, 2.13, 2.14, 2.16, 2.21, 2.27], "species S": [2.57]}, "height_over_the_clean_face's_outermost_heavy_atom_ang": -1.3, "binding_energy_eV": {"r²SCAN": 21.46, "HSE06": 21.42, "PBEsol": 21.14}, "shifts": [{"from": "the substrate's own line", "eV": {"r²SCAN": -0.11, "HSE06": -0.11, "PBEsol": -0.1}, "initial-state_part_in_r²SCAN_eV": -0.1, "final-state_part_in_r²SCAN_eV": -0.01}], "in_r²SCAN": {"bader_charge_without_and_with_the_hole_e": [2.58, 2.67], "correction_for_the_hole's_images_already_included_eV": 2.21}}, {"line": "O 1s", "atom": "O3", "which_is": "surface O bonded to H and 2 Hf", "atoms_like_it_with_itself": 1, "bond_lengths_ang": {"H": [0.96], "Hf": [2.15, 2.18]}, "height_over_the_clean_face's_outermost_heavy_atom_ang": 0.1, "binding_energy_eV": {"r²SCAN": 537.03, "HSE06": 537.03, "PBEsol": 537.05}, "shifts": [{"from": "the substrate's own line", "eV": {"r²SCAN": 1.55, "HSE06": 1.54, "PBEsol": 1.4}, "initial-state_part_in_r²SCAN_eV": 0.44, "final-state_part_in_r²SCAN_eV": 1.11}], "in_r²SCAN": {"bader_charge_without_and_with_the_hole_e": [-1.32, -0.82], "correction_for_the_hole's_images_already_included_eV": 2.3}}], "agreement_of_the_functionals": {"shifts_whose_sign_they_agree_on": 3, "shifts_whose_sign_they_disagree_on": 0, "their_mean_span": "0.08 eV, or 5% of the shifts' mean size"}, "clean_face's_top_atoms'_binding_energies_in_r²SCAN_eV": ["O bonded to 2 Hf, 0.0 Å deep: 534.35", "Hf bonded to 6 O, 1.4 Å deep: 21.67", "O bonded to 3 Hf, 0.5 Å deep: 535.17", "Hf bonded to 7 O, 1.4 Å deep: 21.33", "O bonded to 4 Hf, 2.2 Å deep: 535.37", "O bonded to 3 Hf, 1.0 Å deep: 535.04", "O bonded to 3 Hf, 2.5 Å deep: 535.28"], "structure": {"about": "In Å, with z along the outward normal. The atoms with lines are numbered, and the rest of the species and the slab's nearest atoms follow.", "cell_ang": [[11.87, 0.0, 0.0], [-4.945, 11.033, 0.0], [0.0, 0.0, 21.0]], "atoms": ["S1 0.00 0.00 0.00", "Hf2 -0.09 -1.05 -2.34", "O3 -1.12 3.15 -0.99", "H 0.91 -0.74 0.66", "H -1.19 2.53 -0.26", "O -2.07 -1.59 -2.12", "O 1.10 0.49 -3.20", "O 0.28 -3.06 -2.97", "Hf -2.74 4.10 -2.04", "O 1.92 -1.57 -1.76", "Hf 0.04 2.30 -2.62", "O -1.32 0.79 -2.43", "O -0.51 -1.16 -4.58", "O -1.69 3.36 -3.54", "O -1.35 5.69 -1.97", "O -3.84 2.25 -1.60", "O 0.95 4.27 -3.03", "O 1.83 2.32 -1.57", "Hf -3.27 0.13 -2.27", "Hf 2.95 0.38 -1.92", "Hf 0.62 -2.98 -5.07", "Hf 0.79 0.41 -5.34", "Hf 2.36 -3.55 -2.24", "O 1.92 -1.42 -5.26"]}, "run_times": ["the ground state of a slab in VASP, in PBEsol and then r²SCAN and then HSE06, with its answer to a field (111 atoms): 2,597 s on 16 vCPUs (Intel Xeon).", "a core hole of a slab in VASP, in PBEsol and then r²SCAN and then HSE06, 3 runs (111 atoms): 2,062 to 2,148 s each on 16 vCPUs (AMD EPYC)."]}